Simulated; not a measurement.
{"formula": "Ba2TiO3(TeO3)", "space_group": "R3", "property": "lattice thermal conductivity", "of": {"temperature_K": 600}, "method": {"name": "the phonons' Boltzmann equation by relaxation times, with three-phonon and isotope scattering, and wave-like tunnelling between branches, on forces from r²SCAN", "program": "The DFT code and phono3py 4.13, with our own scripts for the force constants", "known_error": "In our tests near 300 K, some in PBEsol, crystals that were too anharmonic for this method or had imaginary modes came out at 0.3 to 4 times the measured value."}, "notes": ["The crystal is taken as perfectly ordered, and any mixing of its elements on one kind of site, as in a solid solution, would usually lower the conductivity, and greatly if their masses differ widely.", "An element's sites are numbered in the order in which the structure lists them.", "Wavevectors q are in the reciprocal axes of the conventional cell.", "The values leave out spin–orbit coupling.", "The remaining notes are on the crystal's structure and ground state.", "The gap in r²SCAN is typically 20 to 30% too narrow, by our tests."], "caution": "Some of these results are doubtful; see the notes after them.", "values": {"conductivity_W_per_m_K": null}, "structure": {"cell": {"a": 5.92, "c": 15.01}, "sites": [["Ba", "3a", 0, 0, 0], ["Ba", "3a", 0, 0, 0.4925], ["Ti", "3a", 0, 0, 0.7446], ["Te", "3a", 0, 0, 0.2422], ["O", "9b", 0.1521, 0.8125, 0.842], ["O", "9b", 0.1506, 0.3578, 0.3545]], "relaxed_in": "r²SCAN", "starting_structure": "a calculated one from the Alexandria database"}, "ground_state": {"method": "r²SCAN", "program": "dft", "energy_above_hull_meV_per_atom": 102, "magnetic_order": "none"}, "notes_on_the_results": {"notes": ["The conductivity isn't settled, since the fitted force constants give imaginary phonons, among them a long sound wave of 5i cm⁻¹ at q = (1/12, 0, 1/3) (in the Brillouin zone of R3), moving the atoms mostly perpendicular to c, with 48% of its kinetic energy on Ba (25% on Ba2 and 23% on Ba1), 24% on Te and 19% on O (12% on O1), which may be the fit's error or a real instability.", "With the imaginary modes simply left out, phono3py gives 1.1 W/(m K) at 600 K, as a mean over directions, with principal values from 0.96 to 1.2. That is by relaxation times and tunnelling, and without four-phonon scattering. It may be far off, and counts as no value. In our test in DFT, five real crystals with modes of up to 110i cm⁻¹ came out at 0.3 to 1.9 times their measured conductivities.", "A separate calculation of its harmonic spectrum, by frozen waves, found no imaginary mode at its own wavevectors."]}, "run_times": {"this_property": ["Drawing of randomly displaced supercells: 2 s on 4 vCPUs (AMD EPYC).", "r²SCAN single point, 132 runs: from 7 s (30 atoms, 4 k-points) to 23 s (40 atoms, 2×2×2 k-mesh) on 4 vCPUs, summing to 34 min.", "r²SCAN single point, 14 runs (50 atoms): from 5 s to 16 s (both of those: 2×2×2 k-mesh) on 16 vCPUs, summing to 2.3 min.", "r²SCAN DFPT permittivity and Born charges with their ground state (10 atoms, 4×4×4 k-mesh, further k-points of its own for the field's response): 11 s on 16 vCPUs (Intel Xeon).", "phono3py, harmonic phonons, after a fit of force constants to given forces (10 atoms, 1,089 q-points): 72 s on 16 vCPUs (AMD EPYC).", "phono3py, phonon Boltzmann transport by relaxation times with three-phonon scattering, after a fit of force constants to given forces (10 atoms, 1,089 q-points): 3.8 min on 16 vCPUs (AMD EPYC).", "Together these used 4.3 vCPU-hours."]}}